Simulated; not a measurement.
{"defect": "a dangling bond on Si, backed by three O", "passivant": "F", "place": "3.1 Å into the amorphous SiO₂ from interface 1, Si(001) under SiO₂", "stack": "SiO₂ on Si(001)", "series": ["one dangling bond's passivants (at H139, a dangling bond on Si, backed by three O) in a stack of SiO₂ on Si(001), by the passivant", "F on the dangling bonds in a stack of SiO₂ on Si(001)"], "model": "The clean cell has 258 atoms and is 12.2 × 12.2 Å in the plane. It repeats 18 Å of Si and 12 Å of amorphous SiO₂, with no vacuum. In the plane the Si has r²SCAN's lattice constant (a = 5.444 Å). The film is one small, fully bonded network of about 2.3 g/cm³, which stands in for the glass. The channel's atoms with one, two and three bonds to O number 2, 6 and 2 at interface 1, and 4, 5 and 2 at interface 2. The cell is one of 48 networks that were annealed by switching bonds under a model of springs, with six H atoms on chosen sorts of site. The learned potential PET-MAD relaxed the lowest, and r²SCAN chose among eight for a low energy, a clean gap, a small field in the channel and a usual density. The cell was aged until 47 anneals and pushes with PET-MAD proposed nothing that r²SCAN put 0.01 eV lower. r²SCAN then relaxed its atoms and its period. A real interface has many local structures, and this is only one.", "method": "Plane-wave PAW DFT in our DFT code, with waves that fade out about a cutoff of 510 eV and end at 561, the one k-point (¼, ¼, ¼) and 0.01 eV of Gaussian smearing. The meta-GGA r²SCAN and the screened hybrid HSE06 each relaxed all the atoms, at a fixed lattice. The learned potential PET-MAD, which knows no charge, relaxed 12 starts of the bare defect and 38 with the passivant, and proposed their forms. Rough neutral single points, and then the relaxed states' orbitals, suggested which charges could be stable with the Fermi level between about -1.6 and 2.7 eV on HSE06's scale below. No charge past ±4 was tried, nor past ±2 in a cell that differs from the clean one only by an O atom or an added H. r²SCAN relaxed the likeliest forms, and any that were built by rule, with the charge +1, 0 or −1 when bare and 0 with the passivant. In each charge that the passivated one held, it also relaxed any new form among the lowest two that another learned potential found from those forms and 32 or more distortions. For the passivated defect that search had two rounds, whose starts and forms are counted together, repeats included. The second had more and other distortions, and handed up to twice as many forms to r²SCAN. HSE06 relaxed the lowest of them, and further starts. Each charge's lowest state was then solved again with a free spin and a search for lower electronic states. A charge counts only if it stays at the defect, and its periodic images are removed by this study's own solution of Komsa and Pasquarello's model for layered dielectrics. The single points are only of the charges that HSE06 holds. So small a cell can't show a shallow level. A layer's band edges are calculated apart, in the same functional on a k-mesh, and lined up by the potential at its inner atoms. They are the bulk material's, and lack a thin layer's confinement, though a monolayer's are those of the lone sheet. A crystal's have r²SCAN's shift from spin–orbit coupling, which nothing else has, and a glass's lie in the tails of its bands. No energy has vibrations or temperature.", "known_errors": "Against 10 measured activation energies of H₂'s reaction with dangling bonds and of the H's loss, with zero-point terms, HSE06 was 0.35 eV off on average (16% of their size). That missed our marks, but beat predicting no change between like cases. The others' mean misses were: HISS 0.36 eV (17%), r²SCAN 0.39 eV (18%). At the Si and Ge of a channel, its barriers counted from H₂ in the gas were on average 0.33 eV too low (21%), and its energies to free an H atom 0.48 eV too high (18%). Some of the measured barriers count from H₂ dissolved in the oxide, which could move that first error by 0.1 eV (6%) either way. Those are all in Si, SiGe, SiC or SiO₂, and no other material's, passivant's or step's energy was checked. r²SCAN's anharmonic X–H stretches were on average 2.6% from 12 measured ones, some of them on free surfaces. That failed our check, as it did no better between like cases than predicting no change. Against 10 measured levels of dangling bonds at Si and SiC under SiO₂, HSE06 was 0.58 eV off on average (28% of the gap). That failed our check, as it did no better between like cases than predicting no change. On Si its +1/0 levels were on average 0.31 eV too low (28%), and its 0/−1 levels 0.13 eV too high (12%). On SiC those of a C adatom over a second-layer C, which may not be the measured centre, were 2.01 eV too high (62%). Against 46 measured levels of main-group defects in bulk crystals, placed in the middle of such stacks' channels, HSE06 gave a value for 43, and was 0.13 eV off on average (7% of the gap). That missed our marks, but beat predicting no change between like cases. Against 24 measured levels of transition metals placed likewise, HSE06 was 0.18 eV off on average (13% of the gap). That passed our check. Against 9 measured levels in insulators, which are less surely assigned, HSE06 gave a value for 7, and was 0.54 eV off on average (8% of the insulator's calculated gap), mostly too low. That missed our marks, but beat predicting no change between like cases. Against 36 measured valence offsets at insulators, HSE06 was 0.73 eV off on average (36% of their size), mostly too low. That missed our marks, but beat predicting no change between like cases. HSE06's isotropic hyperfine couplings were a median of 22% from 9 measured ones. That missed our marks, but beat predicting no change between like cases. This stack's HSE06 barrier for holes from Si into amorphous SiO₂, as a mean over its interfaces, is 0.74 eV (17%) under the median of 4 laboratories' measurements. This stack's HSE06 barrier for electrons from the valence edge of Si into amorphous SiO₂, as a mean over its interfaces, is 0.49 eV (12%) under the median of 2 laboratories' measurements. A 4×4 k-mesh moved r²SCAN's formation energies of seven defects by up to 0.03 eV (about 1%) in a stack on Si that is 12 Å wide, and a Si vacancy's by 0.18 eV (about 5%) in one of 11 Å. The search for forms had one round unless the method says two, and it can miss a lower one, above all in a glass. After one round, a harder search put some charge over 0.1 eV lower in r²SCAN in 18 of 70 random defects, by 0.55 eV on average (19% of those formation energies) and up to 1.3. After two, a third round did so in 8 of 50 others, by 0.47 eV on average (23% of those formation energies) and up to 1.0. A state with fewer than two unpaired electrons had our DFT code's light search for lower electronic states, and its standard one lowered none of 180 such states. In 139 defects, VASP's r²SCAN levels on the same structures differed by 0.02 eV on average (0.8% of the first layer's HSE06 gap). In 73 cases drawn at random, a wider search from another seed found a passivated form over 0.1 eV lower in r²SCAN for 21, by up to 3.44 eV (74% of its binding energy). In 69 cases, VASP's r²SCAN binding energy on the same structures differed by 0.03 eV on average (0.5%).", "notes": ["The stack was built round an H atom at this site, so a larger passivant may have less room than one that was there as the insulator grew.", "In each charge the search preferred forms in which the passivant stays as a cap on that atom. One with other bonds can be lower.", "The lone interstitial: In HSE06's charge −1 it brings the new bond Si138–F259.", "Bare: The defect may have further levels in its own layer's wider gap, since a charge whose orbital lies in the bands of Si can't be kept on it here.", "Bare: At a level outside the gap of Si, one of the two charges would in time give its carrier to those bands. It stays at the defect here, since this thin cell's gap is wider or its own atoms hold it.", "With the passivant: No other charge was run, as no form had an orbital at the defect that could take one in that range. This cell can't show a shallow level.", "With the passivant: The defect may have further levels in its own layer's wider gap, since a charge whose orbital lies in the bands of Si can't be kept on it here."], "conventions": "Edges, levels and orbitals count from each functional's own valence edge of Si, where that layer comes nearest to the bare defect, though a lone interstitial inside that layer counts from the edge at its own place. A built-in field makes that edge vary with depth, which moves any energy that changes the charge. A binding energy is what it takes to remove the passivant, and a reaction energy is negative where passivation gives energy off. An energy at an edge or at mid-gap has the Fermi level there in Si, and each defect in its lowest held charge. Atoms keep their numbers in the clean stack, added ones follow those, and z runs across the layers. Each near atom is at its periodic image nearest the defect, so a bond may cross the cell's edge. An IAO charge is an atom's charge in our DFT code's intrinsic atomic orbitals.", "band_edges_eV": {"HSE06": {"Si": {"valence": 0.0, "conduction": 1.13}, "amorphous SiO₂": {"valence": -3.65, "conduction": 3.82}}, "HISS": {"Si": {"valence": 0.0, "conduction": 1.41}, "amorphous SiO₂": {"valence": -4.15, "conduction": 4.39}}, "TASK": {"Si": {"valence": 0.0, "conduction": 1.0}, "amorphous SiO₂": {"valence": -3.45, "conduction": 5.05}}, "r²SCAN": {"Si": {"valence": 0.0, "conduction": 0.76}, "amorphous SiO₂": {"valence": -3.07, "conduction": 3.3}}, "G₀W₀ from HSE06, in the bulk crystal, on HSE06's scale, with no like correction to the defect's levels": {"known_error": "G₀W₀'s edges aren't shown to be better than the hybrids'. It has no vertex terms or vibrations, its gap of Si is 1.41 eV, or 26% over the 1.12 measured at room temperature, and a start from r²SCAN made seven crystals' gaps 6 to 15% narrower.", "Si": {"valence": -0.55, "conduction": 0.86}}}, "binding_energy_eV": {"against a free F atom": {"with both in charge 0": {"HSE06": 7.02, "HISS": 7.17, "r²SCAN": 7.13}, "at the valence edge": {"HSE06": 6.76, "HISS": 6.74, "r²SCAN": 7.13}, "at mid-gap": {"HSE06": 7.02, "HISS": 7.17, "r²SCAN": 7.13}, "at the conduction edge": {"HSE06": 7.02, "HISS": 7.17, "r²SCAN": 7.13}}, "against interstitial F, as found at one place 4.3 Å into the amorphous SiO₂": {"at the valence edge, where HSE06 gives that the charge −1": {"HSE06": 4.42, "r²SCAN": 4.24}, "at mid-gap, where HSE06 gives that the charge −1": {"HSE06": 4.11, "r²SCAN": 3.86}, "at the conduction edge, where HSE06 gives that the charge −1": {"HSE06": 3.55, "r²SCAN": 3.48}}}, "reaction_energy_at_mid-gap_eV": {"exchanging atoms with F₂ molecules": {"HSE06": -6.24, "HISS": -6.52, "r²SCAN": -6.28}, "from HF, giving off 1/2 H₂": {"HSE06": -3.34, "HISS": -3.48, "r²SCAN": -3.46}}, "effect on the gap of Si": {"bare, it has a deep level in the gap; with the passivant, it is neutral across the gap": ["HSE06", "HISS"], "bare, it is neutral across the gap; with the passivant, it is neutral across the gap": ["r²SCAN"]}, "lowest_held_charges_as_the_Fermi_level_rises_through_that_gap": {"bare": {"HSE06": ["+1", "0"], "HISS": ["+1", "0"], "TASK": ["0"], "r²SCAN": ["0"]}, "passivated": {"HSE06": ["0"], "HISS": ["0"], "r²SCAN": ["0"]}}, "charge_transition_levels_eV": {"bare": {"+1/0": {"HSE06": 0.26, "HISS": 0.43, "TASK": -0.47, "r²SCAN": -0.15}, "0/−1": {"HSE06": 1.52, "HISS": 1.89, "TASK": 1.5, "r²SCAN": 1.3}}, "passivated": "No deep level was found."}, "agreement_of_the_functionals": {"spread_of_the_binding_energy_at_mid-gap": "0.15 eV, or 2% of HSE06's binding energy", "all_give_the_reaction_with_the_elements_one_sign": true, "all_give_one_effect_on_the_gap": false}, "bare_at_mid-gap_in_HSE06": [{"charge": "0", "net_spin_moment_mu_B": 1, "atoms": [{"atom": "Si138", "bonds_angstrom": {"O241": 1.62, "O177": 1.626, "O176": 1.65}, "bond_angles_degrees": [107.8, 108.0, 110.8], "iao_charge": 1.4, "iao_charge_in_the_clean_stack": 1.56}], "largest_move_of_a_host_atom_angstrom": {"within 5 Å": 0.02, "beyond": 0.01}, "hirshfeld_spins": {"Si138": 0.72}, "hyperfine_couplings_MHz": [{"atom": "Si138", "isotope": "Si-29", "isotropic": -1276.7, "principal_values": [-1395.9, -1217.4, -1216.9]}, {"atom": "O241", "isotope": "O-17", "isotropic": -103.3, "principal_values": [-119.1, -96.1, -94.8]}, {"atom": "O177", "isotope": "O-17", "isotropic": -98.4, "principal_values": [-112.1, -92.1, -91.0]}, {"atom": "O176", "isotope": "O-17", "isotropic": -78.4, "principal_values": [-100.7, -67.8, -66.8]}], "localised_orbitals": [{"eV": -0.97, "spin": "up", "filling": 1.0, "share_on_the_near_atoms": 0.77, "largest_shares": {"Si138": 0.51, "O176": 0.08}}], "included_correction_for_periodic_images_eV": 0.0}], "passivated_in_HSE06": [{"charge": "0", "net_spin_moment_mu_B": 0, "atoms": [{"atom": "F259", "bonds_angstrom": {"Si138": 1.579}, "iao_charge": -0.54}, {"atom": "Si138", "bonds_angstrom": {"F259": 1.579, "O241": 1.597, "O177": 1.605, "O176": 1.62}, "bond_angles_degrees": [105.4, 108.2, 109.1, 110.1, 110.1, 113.6], "iao_charge": 1.9, "iao_charge_in_the_clean_stack": 1.56}], "new_bonds_angstrom": {"Si138–F259": 1.58}, "largest_move_of_a_host_atom_angstrom": {"within 5 Å": 1.17, "beyond": 0.07}, "included_correction_for_periodic_images_eV": 0.0, "near_atoms_angstrom": {"Si138": [0.72, 0.24, 0.21], "F259": [-0.72, -0.24, -0.21], "O241": [1.44, -1.04, 0.83], "O177": [0.56, 1.38, 1.33], "O176": [1.48, 0.85, -1.09], "H141": [-1.03, -2.29, 0.53], "Si148": [1.8, 2.34, -1.7], "O140": [-1.02, -3.13, 0.99], "Si157": [1.55, 2.16, 2.34], "Si167": [2.46, -1.93, 1.71], "O256": [-1.53, 1.79, -2.71], "O207": [0.4, 3.2, -1.66], "O247": [-2.01, 2.99, -0.46], "O182": [-0.46, -0.33, -3.59], "Si166": [-1.21, 3.11, -1.86], "O183": [0.29, -2.73, -2.75], "O208": [3.06, 2.09, 1.75], "O232": [2.83, 3.09, -0.7], "O253": [3.94, -1.36, 1.42]}}], "run_times": ["r²SCAN relaxation in our DFT code, 16 runs (257 to 259 atoms): 66 to 567 s each on 16 vCPUs (AMD EPYC, AMD EPYC 9755, Intel Xeon, Intel Xeon 6975P-C, Intel Xeon Platinum 8259CL).", "search of the defect's forms with the learned potential PET-MAD, 5 runs (257 to 259 atoms): 223 to 619 s each on 16 vCPUs (AMD EPYC, Intel Xeon).", "r²SCAN single point with a search for lower states in our DFT code, 4 runs (257 to 258 atoms): 104 to 190 s each on 16 vCPUs (AMD EPYC).", "r²SCAN rough single points on the proposed forms in our DFT code, 8 runs (257 to 259 atoms): 17 to 285 s each on 16 vCPUs (AMD EPYC, Intel Xeon, Intel Xeon 6975P-C).", "HSE06 relaxation in our DFT code, 3 runs (258 to 259 atoms): 17 to 20 s each on one H100.", "HSE06 single point with a search for lower states in our DFT code, 4 runs (257 to 258 atoms): 34 to 40 s each on one H200.", "HSE06 relaxation in our DFT code, 3 runs (257 atoms): 20 to 23 s each on one H200.", "HISS single point with a search for lower states in our DFT code, 4 runs (257 to 258 atoms): 52 to 60 s each on one H200.", "TASK single point with a search for lower states in our DFT code, 2 runs (257 atoms): 14 to 22 s each on one H200.", "TASK single point with a search for lower states in our DFT code, 2 runs (257 to 258 atoms): 103 to 149 s each on 16 vCPUs (AMD EPYC).", "relaxations with a learned potential, and not DFT, 4 runs (258 to 259 atoms): 6 to 16 s each on one shared H100.", "r²SCAN single point with a search for lower states in our DFT code, 2 runs (258 to 259 atoms): 11 to 12 s each on one H100.", "r²SCAN relaxation in our DFT code, 3 runs (258 to 259 atoms): 12 to 14 s each on one H100.", "HSE06 single point with a search for lower states in our DFT code, 2 runs (258 to 259 atoms): 36 s each on one H100.", "HISS single point with a search for lower states in our DFT code (258 atoms): 51 s on one H100."]}